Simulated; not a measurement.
{"formula": "ZrTi2SnC", "space_group": "P4/mmm", "property": "optical response and colour of a metal", "method": {"name": "r²SCAN", "program": "dft", "known_error": "In our tests on 21 metals, its reflectance near 633 nm missed the measured one by 4 percentage points in the median, but by 19 to 28 in copper, TiN and AuAl₂, and in an earlier test by 38 in VN."}, "notes": ["The spectrum is that of independent particles, without local fields or spin–orbit coupling. The free electrons' damping isn't calculated, but taken as 0.1 eV. The transitions between bands are smeared by 0.1 eV, and their lifetimes, which would smooth peaks and dips, are left out.", "A reflectance is a flat surface's at normal incidence, and the colour is that of its mirror reflection in daylight. They and ε are means over polarisations. The film is free-standing and has that mean ε, and the sunlight is AM1.5G. The sphere is far smaller than the wavelength, and a value for a range is a mean over photon energy. The dip is the lowest clear local minimum from 390 to 750 nm, and its place is only rough.", "These are the figures of the magnetic order that is given, and can change much with that order. The plasma energy and colour can be far off if the moments are false.", "The lowest plasmon is taken as the first energy at which ε₁ rises through zero with an ε₂ under 2, or under 5 if that zero is sharp. The strongest peak of energy loss can lie far higher. Over 8 eV ε₁ often grazes zero, so the plasmon can be many eV wide, and another zero could have counted. Its energy hasn't been tested against measurement."], "caution": "The crystal's structure or ground state is in some doubt; see the notes after the results.", "structure": {"cell": {"a": 4.223, "c": 4.64}, "sites": [["Zr", "1a", 0, 0, 0], ["Ti", "2e", 0, 0.5, 0.5], ["Sn", "1c", 0.5, 0.5, 0], ["C", "1b", 0, 0, 0.5]], "relaxed_in": "r²SCAN", "starting_structure": "a calculated one from the Alexandria database"}, "values": {"unscreened_plasma_energy_of_free_electrons_eV": 1.94, "polarisation_of_plasmon_and_onset": "across c", "lowest_plasmon_eV": 17.24, "interband_onset_eV": null, "reflectance_percent": {"450 nm": 45, "550 nm": 49, "633 nm": 46, "650 nm": 46}, "permittivity_at_633_nm": {"ε1": 9.2, "ε2": 18}, "dip_in_reflectance": {"wavelength_nm": 460, "reflectance_percent": 44}, "interband_ε2": {"0.5 eV": 56, "0.75 eV": 39, "1 eV": 29, "1.25 eV": 22, "1.5 eV": 18, "2 eV": 18, "3 eV": 17, "5 eV": 11}, "colour_CIELAB": {"L*": 75, "a*": -3, "b*": 3, "C*": 4}, "sunlight_absorbed_by_an_opaque_piece_percent": 49, "daylight_through_a_10_nm_film_percent": 23, "width_of_hyperbolic_range_eV": null, "absorption_of_a_small_sphere_in_water_um2_per_um3": {"400 to 700 nm": 12, "700 to 1350 nm": 5.6}, "mean_interband_ε2_from_800_to_2500_nm": 31}, "ground_state": {"method": "r²SCAN", "program": "dft", "energy_above_hull_meV_per_atom": 97, "magnetic_order": "antiferromagnetic"}, "notes_on_the_results": {"notes": ["The free electrons' plasma energy is 1.94 eV (2.0 across c and 1.8 along c). The plasmon is given for light polarised across c, where the crystal conducts best. That polarisation's ε₁ first rises through zero at 0.22 eV, but with an ε₂ of 107 that is too damped to count as a plasmon. The lowest zero that is sharp, or has little loss, is the plasmon at 17.24 eV.", "For light polarised across c, the ε₂ of the transitions between bands is already over 1 at 0.3 eV, the lowest energy that is looked at, so no onset is given. A clear window, in which it stays under 1 just above the plasmon, is looked for only where the plasmon lies under 5 eV.", "At 633 nm, depending on the polarisation, it reflects 48% across c and 44% along c, a contrast of 4 points.", "The absorption of a small sphere of it in water has no strong, clear peak between 0.5 and 5 eV, but rises to 50 μm² per μm³ by 5 eV. The sphere's plasmon needs ε₁ near −3.5 and a small ε₂.", "From 3.92 eV to 4.20 eV, ε₁ is negative for one polarisation and positive for another, and that is the widest of several such stretches. But to count as hyperbolic it has to be larger in size than ε₂ in both, and no such range is 0.05 eV wide. Within that stretch it comes nearest at 4.04 eV, where ε is −1.8 + 13i across c and 4.2 + 14i along c.", "The order of its spins splits polarisations that the structure makes alike, so its contrast between polarisations and any hyperbolic range may owe something to that order, and aren't given as values.", "The remaining notes are on the crystal's structure and ground state.", "Only some starts reach its moments, and DFT often gives such a metal moments that the real one lacks, so this one's may not be real."]}, "run_times": {"this_property": ["r²SCAN single point with independent-particle optics (10 atoms, 504 k-points, 252-point k-mesh for the optics, 135 bands, k·p interpolation between the k-points, spin-polarised): 92 s on 16 vCPUs (Intel Xeon)."]}}